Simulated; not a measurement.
{"formula": "BaMg(CO3)2", "space_group": "R-3c", "property": "spin–orbit splittings at the band edges", "method": {"name": "r²SCAN with spin–orbit coupling", "program": "dft", "known_error": "In our tests on 11 semiconductors with no atom heavier than tellurium, r²SCAN's split-off energies were typically 5% under the measured ones (in Carrier and Wei, arXiv:cond-mat/0403409), while its gaps are usually too narrow, and its spin splittings have had only one test against measurement (Sakano et al., arXiv:1205.3005)."}, "notes": ["The bands, and so the gap, were made self-consistent with spin–orbit coupling, with no atom moved.", "The crystal has an inversion, which with time reversal keeps every level twofold, so no band's spins are split.", "The remaining notes are on the crystal's structure and ground state.", "The gap in r²SCAN is typically 20 to 30% too narrow, by our tests."], "values": {"r²SCAN_gap_without_the_coupling_eV": 4.98, "r²SCAN_gap_with_the_coupling_eV": 4.99, "valence_top_at": "Γ", "conduction_bottom_at": "Γ", "valence_spin_splitting_meV": 0, "valence_spin_splitting_coefficient_α_eV_Å": 0, "conduction_spin_splitting_meV": 0, "conduction_spin_splitting_coefficient_α_eV_Å": 0}, "structure": {"cell": {"a": 5.025, "c": 33.489}, "sites": [["Ba", "6a", 0, 0, 0.25], ["Mg", "6b", 0, 0, 0], ["C", "12c", 0, 0, 0.1306], ["O", "36f", 0.0418, 0.4821, 0.2962]], "relaxed_in": "r²SCAN", "starting_structure": "a calculated one from the Materials Project"}, "ground_state": {"method": "r²SCAN", "program": "dft", "energy_above_hull_meV_per_atom": 1, "magnetic_order": "none"}, "notes_on_the_results": {"notes": ["Without the coupling, neither edge is a threefold level that lies clear of the other bands, so no split-off energy is given.", "The remaining notes are on the crystal's structure and ground state.", "The crystal's relaxation began in space group C2/c with 20 atoms in the primitive cell, and ended within 0.03 Å of the higher symmetry of space group R-3c."]}, "run_times": {"this_property": ["r²SCAN+SOC single point with band energies (20 atoms, 36 k-points, with a search for the band edges over many further k-points): 12 s on 16 vCPUs (AMD EPYC)."]}}